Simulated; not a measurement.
{"formula": "Ba2BN2F", "space_group": "Pnma", "property": "lattice thermal conductivity", "of": {"temperature_K": 600}, "method": {"name": "the phonons' Boltzmann equation with three-phonon, four-phonon and isotope scattering, and wave-like tunnelling between branches, on forces from r²SCAN", "program": "The DFT code, phono3py 4.13 and FourPhonon 1.3, with our own scripts for the force constants", "known_error": "In our tests near 300 K, some in PBEsol, crystals that were too anharmonic for this method or had imaginary modes came out at 0.3 to 4 times the measured value."}, "notes": ["The crystal is taken as perfectly ordered, and any mixing of its elements on one kind of site, as in a solid solution, would usually lower the conductivity, and greatly if their masses differ widely.", "An element's sites are numbered in the order in which the structure lists them.", "Wavevectors q are in the reciprocal axes of the conventional cell.", "The remaining notes are on the crystal's structure and ground state.", "The gap in r²SCAN is typically 20 to 30% too narrow, by our tests."], "caution": "Some of these results are doubtful; see the notes after them.", "values": {"conductivity_W_per_m_K": null}, "structure": {"cell": {"a": 10.607, "b": 4.192, "c": 10.536}, "sites": [["Ba", "4c", 0.0287, 0.25, 0.1654], ["Ba", "4c", 0.1777, 0.25, 0.5144], ["B", "4c", 0.2226, 0.25, 0.8299], ["N", "4c", 0.1422, 0.25, 0.9293], ["N", "4c", 0.3111, 0.25, 0.7397], ["F", "4c", 0.4495, 0.25, 0.0949]], "relaxed_in": "r²SCAN", "starting_structure": "a guess, made by putting other elements into another crystal's structure, and relaxing or resizing it with learned potentials"}, "ground_state": {"method": "r²SCAN", "program": "dft", "energy_above_hull_meV_per_atom": 0, "magnetic_order": "none"}, "notes_on_the_results": {"notes": ["The conductivity isn't settled, since the calculation gives its phonons a mean width of 12.7% of their frequencies, which is too wide for the method, whose limit is 8%. That width may be the method's error, since the crystal has stiff bonds, with phonons up to 1743 cm⁻¹, and where such bonds swing, as in a molecular ion, this method can overstate four-phonon scattering. Without four-phonon scattering, whose calculated rates are unsure once they are so high, the mean width would be 4.8%. The fitted force constants give no imaginary phonon.", "The solution itself came to 0.92 W/(m K), as a mean over directions. That and the figures below may be far off, and count as no values. In our tests, crystals that were too anharmonic mostly came out at 0.4 to 0.9 times their measured conductivities, but CuI at 4 times. The force constants were fitted to the forces in 58 randomly displaced supercells, with Born charges found by perturbation theory with r²SCAN.", "By direction, the solution came to 0.94 W/(m K) along a, 1.02 along b and 0.79 along c.", "The heat capacity is 1.93 MJ/(m³ K). In displacements as large as classical thermal motion's, the cubic forces are 27% of the harmonic ones. The strongest bonds set that figure, which says little of a loosely held atom. Over all the modes, most of which carry little heat, the phonons' widths are on average 12.7% of their frequencies, and would be 4.8% without four-phonon scattering. Four-phonon collisions make 41% of the scattering of those that carry the heat.", "Half of the heat is carried by phonons below 42 cm⁻¹, and nine tenths below 104, in a spectrum that reaches 1743 and whose widest gap runs from 1057 to 1679. Half is carried by free paths of over 3.7 nm, in modes that hold 1.4% of the heat capacity. Half is carried by phonons that are faster than 1.8 km/s, and half by those that live longer than 2.2 ps. These medians follow whichever modes still carry the heat, so more scattering can raise them.", "By frequency, in steps of 20 cm⁻¹ from zero, the shares of the heat are 15, 32, 16, 16, 10, 4 and 3%, with 4% above 140. By branch, counted from the lowest at each wavevector, the first 6 carry 15, 19, 3, 19, 4 and 4%, and the other 66 together 36%.", "These are the 8 modes with the largest shares of the heat on this mesh of 275 wavevectors, each with its number of equivalent wavevectors, its frequency, speed and lifetime, and their joint share: branch 4 at q = (1/5, 0, 0), ×2, 27 cm⁻¹, 4.0 km/s, 14 ps, 5.1%; branch 4 at q = (0, 1/11, 0), ×2, 32 cm⁻¹, 4.3 km/s, 9.4 ps, 4.8%; branch 2 at q = (1/5, 1/11, 0), ×4, 19 cm⁻¹, 1.9 km/s, 22 ps, 3.3%; branch 4 at q = (0, 0, 1/5), ×2, 27 cm⁻¹, 4.1 km/s, 5.9 ps, 2.3%; branch 4 at q = (1/5, 1/11, 0), ×4, 42 cm⁻¹, 4.1 km/s, 3.0 ps, 2.1%; branch 4 at q = (0, 1/11, 1/5), ×4, 36 cm⁻¹, 3.7 km/s, 3.6 ps, 2.1%; branch 2 at q = (0, 1/11, 0), ×2, 16 cm⁻¹, 2.3 km/s, 14 ps, 2.0%; branch 2 at q = (0, 1/11, 1/5), ×4, 23 cm⁻¹, 2.4 km/s, 7.2 ps, 1.8%. The modes nearest Γ also stand for the longer waves that the mesh misses, so their shares, and those of the lowest frequencies, depend on the mesh. The four-phonon rates are sampled at random, so the lifetime and share of a mode that is scattered mostly that way can be far off.", "It would be 58% higher without four-phonon scattering, the same with one isotope of each element, and 1% lower by relaxation times, which treat every collision as resisting the flow. Tunnelling between modes gives 46% of it, or 0.42 W/(m K), which is left out of the shares of the heat above. Our own correction for the longest sound waves, which phono3py's mesh samples poorly, gives 7% of the conductivity. In grains of 100 nm, whose walls scatter every phonon, it is 0.86 W/(m K), or 93% as much. That includes 0.42 W/(m K) of tunnelling, which was calculated again with the walls' scattering added to the modes' widths. Of the heat in those grains, tunnelling aside, half is carried below 48 cm⁻¹ and nine tenths below 109, and the lowest three branches carry 36%. With tunnelling, the conductivity within such a grain is 0.87 W/(m K) along a, 0.95 along b and 0.76 along c. Tunnelling isn't calculated again for the mean values without four-phonon scattering and with one isotope of each element, but is held at 0.42 W/(m K).", "By the fitted force constants, the lowest optical mode at Γ is 21 cm⁻¹, moving the atoms mostly along b, with 81% of its kinetic energy on Ba (49% on Ba1 and 32% on Ba2) and 15% on N; and the lowest mode of the waves that double the cell, at q = (0, 0, 1/2), is 16 cm⁻¹, moving the atoms mostly along b, with 82% of its kinetic energy on Ba (44% on Ba1 and 38% on Ba2) and 11% on N. Under 40 cm⁻¹ the fit can be off by tens of cm⁻¹, and can hide a weak instability. A mode can be low because its atoms are heavy, so these shares needn't show which atom is held most loosely.", "At 600 K its phonons are strongly damped. Heat then also shifts their frequencies, which is left out, and can change the value by a third or more. The widths and the four-phonon share may be too high, and the conductivity too low, since the crystal has stiff bonds, with phonons up to 1743 cm⁻¹, and where such bonds swing, as in a molecular ion, this method can overstate four-phonon scattering.", "A separate calculation of its harmonic spectrum, by frozen waves, found no imaginary mode at its own wavevectors."]}, "run_times": {"this_property": ["Drawing of randomly displaced supercells: 1 s on 4 vCPUs (AMD EPYC).", "r²SCAN single point, 8 runs: from 11 s (120 atoms, 1 k-point) to 52 s (120 atoms, 2×2×2 k-mesh) on 16 vCPUs (AMD EPYC), summing to 3.1 min.", "r²SCAN single point, 54 runs: from 8 s (72 atoms, 4 k-points) to 31 s (120 atoms, 4 k-points) on 16 vCPUs (AMD EPYC), summing to 15 min.", "r²SCAN DFPT permittivity and Born charges with their ground state (24 atoms, 32 k-points, further k-points of its own for the field's response): 25 s on 16 vCPUs (AMD EPYC).", "phono3py and FourPhonon, phonon Boltzmann transport with three-phonon scattering and randomly sampled four-phonon processes, after a fit of force constants to given forces (24 atoms, 275 three-phonon q-points): 4.7 min on 16 vCPUs (AMD EPYC).", "Together these used 6.1 vCPU-hours."]}}